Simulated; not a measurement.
{"formula": "RbAgBiF5", "space_group": "C2/c", "property": "refractive index and optical absorption", "method": {"name": "r²SCAN by independent particles, moved to HSE06's gap, without excitons, local fields, phonons or spin–orbit coupling", "program": "dft", "known_error": "In our tests on 54 crystals with direct gaps over 1.2 eV, it missed the refractive index measured below the gap by 3% on average, while Abbe numbers were about a quarter too high, and absorption near the edge was often only half the measured."}, "notes": ["If p, d or f levels of Bi form a band edge, spin–orbit coupling mixes them, which can brighten a weak or forbidden transition, though not one that parity forbids, and can shrink the spread between polarisations.", "The onsets share the error of HSE06's gap. In our tests on 56 compounds of Tl, Pb or Bi, HSE06 without spin–orbit coupling missed the measured gap by 0.5 eV on average, and was usually too wide.", "Coordinates of k are in the reciprocal axes of the conventional cell.", "The remaining notes are on the crystal's structure and ground state.", "r²SCAN puts Cu's and Ag's filled d levels too high, so such a compound's gap is typically 1 to 2 eV too narrow, and can close.", "With spin–orbit coupling a gap in r²SCAN is usually too narrow, so it needn't be nearer the real one than the gap without."], "caution": "Some of these results are doubtful; see the notes after them.", "values": {"refractive_index_at_long_wavelengths": 1.6, "electronic_permittivity": 2.55, "refractive_index_at_589_nm": 1.62, "refractive_index_at_589_nm_by_polarisation": {"at 20° from c": 1.6, "at 33° from a": 1.63, "along b": 1.63}, "birefringence_at_long_wavelengths": 0.033, "birefringence_at_589_nm": 0.036, "abbe_number": 37, "onset_of_direct_absorption_at_1_per_μm_eV": 4.83, "onset_above_band_gap_eV": 0.27, "onset_of_direct_absorption_at_10_per_μm_eV": 5.28, "direct_absorption_at_589_nm_per_μm": 0, "efficiency_of_an_ideal_solar_cell_0.5_μm_thick_by_direct_absorption_percent": 0.0}, "structure": {"cell": {"a": 7.11, "b": 11.017, "c": 8.31, "beta": 103.07}, "sites": [["Rb", "4e", 0, 0.3483, 0.25], ["Ag", "4e", 0, 0.664, 0.25], ["Bi", "4a", 0, 0, 0], ["F", "4e", 0, 0.0879, 0.25], ["F", "8f", 0.1088, 0.1808, 0.6044], ["F", "8f", 0.1883, 0.4431, 0.9672]], "relaxed_in": "r²SCAN", "starting_structure": "a calculated one from the Alexandria database"}, "ground_state": {"method": "r²SCAN", "program": "dft", "energy_above_hull_meV_per_atom": 92, "magnetic_order": "none"}, "notes_on_the_results": {"notes": ["Every transition is moved up by 1.22 eV, which makes the least direct gap 4.75 eV, as in HSE06. The band gap in HSE06 is 4.56 eV, and without phonons nothing is absorbed between the two.", "The transition across r²SCAN's least direct gap, at the zone-boundary point k = (0.5, 0.5, 0), is weak: its Kane energy 2|p|²/m is 0.14 eV, as a mean over polarisations. The first transition at that point whose mean Kane energy is 1 eV or more lies 1.60 eV higher.", "Some polarisation reaches 1 per μm at 4.77 eV, and at 5.17 eV all of them do, a spread of 0.40 eV. The first polarisation lies at 25° from a and the last at 9° from c, 87° apart.", "Up to 12 eV, the mean ε₂, smoothed by 0.1 eV, has peaks of 0.89 at 5.4 eV, 2.5 at 6.7 eV, 2.2 at 8.6 eV and 2.5 at 9.4 eV.", "Spin–orbit coupling, which is left out, narrows the least direct gap by 0.54 eV, and may move the onsets by as much."]}, "run_times": {"this_property": ["HSE06 single point with band energies (16 atoms, 18 k-points, bands at 4 k-points): 17 s on 16 vCPUs (Intel Xeon).", "r²SCAN single point with independent-particle optics (16 atoms, 63 k-points, 140 bands, k·p interpolation between the k-points): 71 s on 4 vCPUs (Intel Xeon).", "r²SCAN single point with independent-particle optics (16 atoms, 63 k-points, 1 k-point for the optics, 33 empty bands): 39 s on 4 vCPUs (Intel Xeon).", "Together these used 12 vCPU-minutes."]}}